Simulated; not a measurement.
{"material": "amorphous B₁O₁.₀₉N₀.₂₇ on Ge", "family": "amorphous insulators on silicon, germanium and other cubic channels", "design": {"channel": "Ge", "host": "B", "guest": null, "share": 0.2, "nitrogen": 0.2}, "what": "one periodic stack of amorphous B₁O₁.₀₉N₀.₂₇ and Ge(001), with two interfaces", "formula": "B70Ge88N22O88", "method": "A stack is periodic, with two abrupt interfaces on Ge(001), and has no native oxide, interlayer, hydrogen or fixed charge. The insulator has just enough extra anions to take the electrons of the faces' cut bonds. The insulator was melted and quenched between the faces by the learned potential PET-MAD, with every mass set to 25 u, under restraints that keep the channel whole, its back bonds free of anions, the anions apart and the film unpolarised. Then r²SCAN relaxed it for up to about eight steps at one k-point, with the channel's inner planes held, and lined up the two sides by the potentials at their atoms. The insulator's edges are medians over 6 cells of the glass alone, which PET-MAD quenched and r²SCAN relaxed. They are from PBE0 with 1/ε∞ of exact exchange, in one snapshot of PET-MAD's zero-point and 300 K vibrations. The channel's edges are HSE06's at r²SCAN's lattice, with the valence edge raised as spin–orbit coupling raises r²SCAN's. The code is our DFT code, but for the channel's lattice and spin–orbit shift and the glass's ε∞, which are VASP's.", "check_against_measurements": {"summary": "This method failed its check, against internal photoemission from one group on 12 channels and photoemission from seven groups on silicon. Between channels, a change in the insulator's conduction edge over the channel's valence edge was 0.68 eV off (root mean square), where 0.5 was allowed and predicting no change gives 0.70. A change of insulator was 0.69 eV off for electrons, against 0.64, and 0.87 for holes, against 0.92. Without silica, both were about twice as far off as predicting no change. Against internal photoemission, the conduction edges of insulators other than silica lay 0.5 eV too low on silicon, on average, and 0.5 eV too high on germanium. Barriers for holes were 0.7 eV too high on average, and Al₂O₃'s and HfO₂'s on silicon 0.9 to 2.3 eV too high. Nine of the alloy channels weren't compared, SiGe among them. The channel's gap, which the barrier for electrons subtracts, is unchecked, as are the density, the permittivity and the bonds.", "properties": {}}, "caveats": ["The potential feels no long-range field, and it sets where the ions near the interface end up, and so the interface's dipole. Melting eight pairs again in r²SCAN moved their mean barriers by up to 0.7 eV, and the standard errors leave that out.", "A stack has a gap if r²SCAN gives it over 0.3 eV at its one k-point. The others are averaged in, and the mean is unsound if they are the majority.", "By our own rule, a cell is partly crystallised if its cations' strongest Bragg peak is over half a perfect crystal's. Glassy ones have 0.15 to 0.4 of it, and some lie between.", "The hybrid's gaps of these glasses can miss those of real films by about 2 eV either way. Silica's is 9.9 eV against a measured 8.9 (Afanas'ev and Stesmans, 2000)."], "this_stack": {"electron_barrier_ev": 4.589, "hole_barrier_ev": 3.163, "r2scan_gap_at_one_k_point_ev": 0.654}, "mean_of_all_stacks": {"electron_barrier_ev": null, "hole_barrier_ev": null, "percent_with_a_gap": 10.0}, "partly_crystallised": false, "strongest_bragg_peak_of_the_cations": 0.163, "mean_atom_of_the_channel_faces": {"bonds_to_insulator_anions": 1.812, "bonds_to_insulator_cations": 0.0, "bonds_along_the_face": 0.125, "share_with_under_four_bonds": 0.125}, "largest_force_left_ev_angstrom": 0.286, "quench_ps": 14.1, "structure_from_learned_potential": {"lattice_angstrom": [[11.361, 0.0, 0.0], [0.0, 11.361, 0.0], [0.0, 0.0, 33.326]], "sites_fractional": [["Ge", 0.9635, 0.9577, 0.4261], ["Ge", 0.2417, 0.243, 0.4257], ["Ge", 0.0059, 0.5123, 0.4199], ["Ge", 0.2517, 0.7661, 0.4298], ["Ge", 0.5385, 0.0328, 0.4245], ["Ge", 0.7451, 0.2407, 0.426], ["Ge", 0.5498, 0.5384, 0.4324], ["Ge", 0.753, 0.7461, 0.4215], ["Ge", 0.1226, 0.3698, 0.3824], ["Ge", 0.3773, 0.1223, 0.3851], ["Ge", 0.1233, 0.8729, 0.3831], ["Ge", 0.3809, 0.6242, 0.3907], ["Ge", 0.6316, 0.3861, 0.3858], ["Ge", 0.8741, 0.119, 0.3843], ["Ge", 0.6261, 0.8771, 0.3824], ["Ge", 0.8781, 0.6294, 0.378], ["Ge", 0.9971, 0.2463, 0.3413], ["Ge", 0.2509, 0.0004, 0.3419], ["Ge", 0.0034, 0.7532, 0.3389], ["Ge", 0.2549, 0.5004, 0.3439], ["Ge", 0.5008, 0.2558, 0.3435], ["Ge", 0.7506, 0.9985, 0.3401], ["Ge", 0.4954, 0.7493, 0.343], ["Ge", 0.7519, 0.4997, 0.3399], ["Ge", 0.125, 0.125, 0.2983], ["Ge", 0.375, 0.375, 0.2983], ["Ge", 0.125, 0.625, 0.2983], ["Ge", 0.375, 0.875, 0.2983], ["Ge", 0.625, 0.125, 0.2983], ["Ge", 0.875, 0.375, 0.2983], ["Ge", 0.625, 0.625, 0.2983], ["Ge", 0.875, 0.875, 0.2983], ["Ge", 0.0, 0.0, 0.2557], ["Ge", 0.25, 0.25, 0.2557], ["Ge", 0.0, 0.5, 0.2557], ["Ge", 0.25, 0.75, 0.2557], ["Ge", 0.5, 0.0, 0.2557], ["Ge", 0.75, 0.25, 0.2557], ["Ge", 0.5, 0.5, 0.2557], ["Ge", 0.75, 0.75, 0.2557], ["Ge", 0.125, 0.375, 0.2131], ["Ge", 0.375, 0.125, 0.2131], ["Ge", 0.125, 0.875, 0.2131], ["Ge", 0.375, 0.625, 0.2131], ["Ge", 0.625, 0.375, 0.2131], ["Ge", 0.875, 0.125, 0.2131], ["Ge", 0.625, 0.875, 0.2131], ["Ge", 0.875, 0.625, 0.2131], ["Ge", 0.0, 0.25, 0.1705], ["Ge", 0.25, 0.0, 0.1705], ["Ge", 0.0, 0.75, 0.1705], ["Ge", 0.25, 0.5, 0.1705], ["Ge", 0.5, 0.25, 0.1705], ["Ge", 0.75, 0.0, 0.1705], ["Ge", 0.5, 0.75, 0.1705], ["Ge", 0.75, 0.5, 0.1705], ["Ge", 0.125, 0.125, 0.1278], ["Ge", 0.375, 0.375, 0.1278], ["Ge", 0.125, 0.625, 0.1278], ["Ge", 0.375, 0.875, 0.1278], ["Ge", 0.625, 0.125, 0.1278], ["Ge", 0.875, 0.375, 0.1278], ["Ge", 0.625, 0.625, 0.1278], ["Ge", 0.875, 0.875, 0.1278], ["Ge", 0.0061, 0.9961, 0.0843], ["Ge", 0.2611, 0.2454, 0.084], ["Ge", 0.0071, 0.4907, 0.0836], ["Ge", 0.251, 0.7527, 0.0861], ["Ge", 0.5094, 0.9931, 0.0821], ["Ge", 0.762, 0.2422, 0.0854], ["Ge", 0.501, 0.4925, 0.0892], ["Ge", 0.7569, 0.7483, 0.0849], ["Ge", 0.1477, 0.3771, 0.0402], ["Ge", 0.3992, 0.1316, 0.0401], ["Ge", 0.1304, 0.8712, 0.0406], ["Ge", 0.3847, 0.6263, 0.05], ["Ge", 0.6282, 0.3685, 0.0492], ["Ge", 0.8934, 0.1258, 0.0399], ["Ge", 0.6433, 0.8688, 0.0372], ["Ge", 0.8777, 0.6172, 0.043], ["Ge", 0.0454, 0.2329, 0.9974], ["Ge", 0.2514, 0.018, 0.0028], ["Ge", 0.0333, 0.7065, 0.0016], ["Ge", 0.256, 0.5331, 0.0015], ["Ge", 0.5686, 0.2238, 0.9977], ["Ge", 0.7724, 0.0035, 0.9944], ["Ge", 0.5471, 0.6919, 0.0085], ["Ge", 0.7019, 0.5329, 0.0121], ["O", 0.1226, 0.9869, 0.4922], ["O", 0.5483, 0.6146, 0.8441], ["B", 0.6314, 0.2811, 0.7157], ["O", 0.6513, 0.808, 0.6841], ["B", 0.8766, 0.3641, 0.8056], ["B", 0.4714, 0.6411, 0.8739], ["B", 0.1188, 0.11, 0.4971], ["N", 0.1729, 0.7782, 0.4794], ["B", 0.1063, 0.6186, 0.8792], ["O", 0.921, 0.7512, 0.5622], ["O", 0.8403, 0.5199, 0.7144], ["B", 0.9006, 0.3514, 0.4764], ["O", 0.8944, 0.4394, 0.4479], ["B", 0.6895, 0.6839, 0.6137], ["O", 0.2993, 0.0682, 0.8908], ["N", 0.6278, 0.2403, 0.6744], ["B", 0.9607, 0.0681, 0.7497], ["B", 0.899, 0.1637, 0.6281], ["B", 0.3431, 0.059, 0.9286], ["B", 0.8925, 0.1979, 0.8783], ["O", 0.3416, 0.3305, 0.5043], ["B", 0.4309, 0.5807, 0.9426], ["O", 0.6345, 0.1429, 0.4421], ["O", 0.6603, 0.7671, 0.8118], ["B", 0.2067, 0.4093, 0.8774], ["B", 0.4067, 0.4453, 0.6453], ["B", 0.306, 0.7719, 0.8566], ["N", 0.0584, 0.1668, 0.5301], ["O", 0.6878, 0.4204, 0.5843], ["O", 0.9013, 0.2434, 0.8036], ["N", 0.6775, 0.1214, 0.9831], ["B", 0.4391, 0.9465, 0.6996], ["B", 0.2582, 0.0973, 0.6857], ["B", 0.834, 0.0307, 0.9125], ["N", 0.2343, 0.8689, 0.8731], ["N", 0.3314, 0.9965, 0.6838], ["B", 0.4345, 0.8845, 0.4726], ["B", 0.0544, 0.2936, 0.9113], ["B", 0.2119, 0.7384, 0.7905], ["O", 0.5403, 0.3137, 0.7389], ["B", 0.493, 0.7503, 0.586], ["B", 0.7512, 0.7445, 0.6789], ["O", 0.4244, 0.1415, 0.9397], ["N", 0.9406, 0.4003, 0.7694], ["N", 0.4979, 0.454, 0.4753], ["N", 0.5811, 0.7514, 0.6176], ["O", 0.2383, 0.1614, 0.6515], ["O", 0.1448, 0.1192, 0.9846], ["O", 0.453, 0.5034, 0.6132], ["O", 0.8335, 0.738, 0.709], ["O", 0.9744, 0.6128, 0.7466], ["B", 0.7766, 0.7979, 0.8088], ["B", 0.0033, 0.122, 0.5659], ["O", 0.5697, 0.2615, 0.6047], ["N", 0.5577, 0.2975, 0.9469], ["O", 0.468, 0.6524, 0.5644], ["N", 0.7712, 0.2297, 0.8724], ["B", 0.9123, 0.6951, 0.526], ["O", 0.9629, 0.8532, 0.6214], ["O", 0.1096, 0.8096, 0.7204], ["O", 0.7181, 0.0425, 0.9017], ["O", 0.651, 0.0296, 0.7779], ["B", 0.5395, 0.0312, 0.764], ["B", 0.3692, 0.85, 0.5395], ["O", 0.7546, 0.2781, 0.7209], ["B", 0.9541, 0.2731, 0.7669], ["B", 0.7549, 0.2473, 0.6796], ["O", 0.3347, 0.9931, 0.8261], ["O", 0.5125, 0.9746, 0.4733], ["O", 0.1142, 0.7384, 0.5924], ["O", 0.92, 0.0862, 0.8909], ["B", 0.5179, 0.3476, 0.7775], ["O", 0.0312, 0.9744, 0.7539], ["O", 0.3089, 0.9743, 0.9554], ["O", 0.111, 0.2894, 0.6879], ["O", 0.2827, 0.3924, 0.8462], ["O", 0.1288, 0.714, 0.9032], ["O", 0.2292, 0.6734, 0.7565], ["O", 0.7179, 0.6252, 0.5798], ["O", 0.3458, 0.3592, 0.4351], ["B", 0.7143, 0.6123, 0.494], ["O", 0.3477, 0.4929, 0.5502], ["O", 0.1642, 0.3345, 0.6212], ["B", 0.6916, 0.4556, 0.8086], ["B", 0.7657, 0.9954, 0.7737], ["B", 0.6446, 0.3834, 0.9374], ["N", 0.7078, 0.4198, 0.9009], ["N", 0.8541, 0.5887, 0.9295], ["B", 0.1836, 0.8878, 0.5034], ["B", 0.1705, 0.7047, 0.7222], ["N", 0.5198, 0.3685, 0.5429], ["O", 0.8608, 0.8483, 0.443], ["B", 0.2082, 0.7535, 0.6177], ["O", 0.9107, 0.0474, 0.6391], ["B", 0.1092, 0.2053, 0.7174], ["O", 0.8403, 0.0609, 0.751], ["B", 0.5129, 0.2051, 0.9217], ["B", 0.3718, 0.0989, 0.8107], ["O", 0.1297, 0.3601, 0.5535], ["B", 0.0907, 0.8724, 0.7549], ["O", 0.9502, 0.7699, 0.9557], ["B", 0.5641, 0.4461, 0.5122], ["O", 0.011, 0.6553, 0.5074], ["B", 0.6275, 0.652, 0.8165], ["O", 0.4246, 0.813, 0.5053], ["B", 0.3814, 0.3664, 0.5437], ["O", 0.0188, 0.6239, 0.8509], ["B", 0.3931, 0.3804, 0.4726], ["B", 0.3345, 0.8975, 0.656], ["O", 0.3694, 0.8719, 0.4382], ["O", 0.5635, 0.1743, 0.8858], ["O", 0.0688, 0.9106, 0.9209], ["B", 0.7551, 0.3576, 0.868], ["B", 0.3364, 0.3156, 0.8208], ["O", 0.4884, 0.6767, 0.9589], ["O", 0.8062, 0.6813, 0.5074], ["O", 0.2731, 0.6539, 0.626], ["B", 0.4166, 0.5488, 0.5766], ["B", 0.5913, 0.3476, 0.577], ["O", 0.8637, 0.7197, 0.8185], ["B", 0.2598, 0.5948, 0.6618], ["O", 0.2761, 0.7077, 0.8235], ["O", 0.4082, 0.7445, 0.8754], ["O", 0.9811, 0.2807, 0.8787], ["O", 0.4516, 0.3418, 0.6581], ["B", 0.2105, 0.3277, 0.5828], ["O", 0.2009, 0.1269, 0.7204], ["B", 0.0578, 0.2989, 0.5297], ["B", 0.8964, 0.696, 0.9232], ["B", 0.0947, 0.6788, 0.4799], ["O", 0.7701, 0.6835, 0.6443], ["B", 0.9668, 0.8884, 0.9412], ["O", 0.8207, 0.2623, 0.473], ["B", 0.5482, 0.2798, 0.6442], ["B", 0.2843, 0.9809, 0.8636], ["O", 0.61, 0.3704, 0.8026], ["O", 0.9455, 0.1997, 0.5918], ["O", 0.8961, 0.7599, 0.8873], ["O", 0.8465, 0.2393, 0.6541], ["B", 0.9596, 0.9687, 0.6128], ["N", 0.8678, 0.9657, 0.9481], ["O", 0.4595, 0.1022, 0.783], ["N", 0.6671, 0.6398, 0.454], ["O", 0.1798, 0.6403, 0.6881], ["N", 0.0089, 0.1866, 0.7428], ["O", 0.1722, 0.522, 0.8846], ["O", 0.2423, 0.8602, 0.633], ["O", 0.984, 0.3608, 0.5053], ["O", 0.2579, 0.897, 0.5359], ["O", 0.3158, 0.1979, 0.8237], ["B", 0.6951, 0.5207, 0.5619], ["N", 0.6686, 0.5191, 0.519], ["B", 0.0017, 0.7791, 0.591], ["O", 0.3595, 0.5024, 0.9622], ["O", 0.3208, 0.4951, 0.6692], ["O", 0.0051, 0.2772, 0.9485], ["B", 0.1423, 0.8334, 0.8998], ["B", 0.9251, 0.4987, 0.7444], ["O", 0.323, 0.2996, 0.5753], ["B", 0.1745, 0.2646, 0.6534], ["O", 0.4536, 0.5586, 0.9028], ["O", 0.4063, 0.3591, 0.7908], ["O", 0.1381, 0.834, 0.7906], ["N", 0.1403, 0.616, 0.9812], ["B", 0.6832, 0.1492, 0.8856], ["B", 0.9258, 0.7008, 0.8523], ["O", 0.1688, 0.3243, 0.9039], ["O", 0.1095, 0.603, 0.4472], ["O", 0.6789, 0.5671, 0.7932], ["B", 0.8807, 0.6351, 0.7203], ["B", 0.7681, 0.506, 0.9284], ["O", 0.8118, 0.9038, 0.7948], ["N", 0.795, 0.42, 0.8318], ["O", 0.4259, 0.8478, 0.5759], ["O", 0.512, 0.9683, 0.7303], ["N", 0.7002, 0.4682, 0.9634], ["O", 0.1617, 0.1788, 0.4665], ["B", 0.5599, 0.8046, 0.6563], ["O", 0.0057, 0.0053, 0.5763], ["N", 0.4508, 0.8535, 0.6688]]}, "structure_after_r2scan": {"lattice_angstrom": [[11.361, 0.0, 0.0], [0.0, 11.361, 0.0], [0.0, 0.0, 33.326]], "sites_fractional": [["Ge", 0.9601, 0.9521, 0.4216], ["Ge", 0.2313, 0.2426, 0.4233], ["Ge", 0.9971, 0.5107, 0.4182], ["Ge", 0.2443, 0.7634, 0.4282], ["Ge", 0.5299, 0.032, 0.423], ["Ge", 0.7327, 0.2414, 0.4247], ["Ge", 0.5347, 0.5369, 0.4299], ["Ge", 0.7449, 0.746, 0.4211], ["Ge", 0.1154, 0.3709, 0.3811], ["Ge", 0.3709, 0.1232, 0.3848], ["Ge", 0.1226, 0.8699, 0.381], ["Ge", 0.373, 0.6239, 0.3897], ["Ge", 0.6242, 0.3874, 0.3851], ["Ge", 0.8687, 0.123, 0.3849], ["Ge", 0.6214, 0.8782, 0.382], ["Ge", 0.8718, 0.631, 0.3779], ["Ge", 0.9946, 0.2441, 0.3403], ["Ge", 0.2498, 0.0006, 0.3408], ["Ge", 0.999, 0.751, 0.3379], ["Ge", 0.2517, 0.4994, 0.3429], ["Ge", 0.4985, 0.2541, 0.3427], ["Ge", 0.75, 0.9969, 0.34], ["Ge", 0.4926, 0.7481, 0.3423], ["Ge", 0.7492, 0.4976, 0.3393], ["Ge", 0.125, 0.125, 0.2983], ["Ge", 0.375, 0.375, 0.2983], ["Ge", 0.125, 0.625, 0.2983], ["Ge", 0.375, 0.875, 0.2983], ["Ge", 0.625, 0.125, 0.2983], ["Ge", 0.875, 0.375, 0.2983], ["Ge", 0.625, 0.625, 0.2983], ["Ge", 0.875, 0.875, 0.2983], ["Ge", 0.0, 0.0, 0.2557], ["Ge", 0.25, 0.25, 0.2557], ["Ge", 0.0, 0.5, 0.2557], ["Ge", 0.25, 0.75, 0.2557], ["Ge", 0.5, 0.0, 0.2557], ["Ge", 0.75, 0.25, 0.2557], ["Ge", 0.5, 0.5, 0.2557], ["Ge", 0.75, 0.75, 0.2557], ["Ge", 0.125, 0.375, 0.2131], ["Ge", 0.375, 0.125, 0.2131], ["Ge", 0.125, 0.875, 0.2131], ["Ge", 0.375, 0.625, 0.2131], ["Ge", 0.625, 0.375, 0.2131], ["Ge", 0.875, 0.125, 0.2131], ["Ge", 0.625, 0.875, 0.2131], ["Ge", 0.875, 0.625, 0.2131], ["Ge", 0.0, 0.25, 0.1705], ["Ge", 0.25, 0.0, 0.1705], ["Ge", 0.0, 0.75, 0.1705], ["Ge", 0.25, 0.5, 0.1705], ["Ge", 0.5, 0.25, 0.1705], ["Ge", 0.75, 0.0, 0.1705], ["Ge", 0.5, 0.75, 0.1705], ["Ge", 0.75, 0.5, 0.1705], ["Ge", 0.125, 0.125, 0.1278], ["Ge", 0.375, 0.375, 0.1278], ["Ge", 0.125, 0.625, 0.1278], ["Ge", 0.375, 0.875, 0.1278], ["Ge", 0.625, 0.125, 0.1278], ["Ge", 0.875, 0.375, 0.1278], ["Ge", 0.625, 0.625, 0.1278], ["Ge", 0.875, 0.875, 0.1278], ["Ge", 0.9883, 0.0027, 0.0802], ["Ge", 0.2617, 0.2454, 0.0832], ["Ge", 0.0069, 0.4908, 0.0842], ["Ge", 0.2439, 0.7594, 0.0857], ["Ge", 0.5051, 0.9941, 0.0833], ["Ge", 0.753, 0.2538, 0.0891], ["Ge", 0.4917, 0.5006, 0.0897], ["Ge", 0.7589, 0.7448, 0.0852], ["Ge", 0.1442, 0.3776, 0.0401], ["Ge", 0.3964, 0.1242, 0.0383], ["Ge", 0.1169, 0.8724, 0.0384], ["Ge", 0.3736, 0.629, 0.0489], ["Ge", 0.6213, 0.3755, 0.0521], ["Ge", 0.8614, 0.1557, 0.0355], ["Ge", 0.6253, 0.853, 0.0396], ["Ge", 0.8769, 0.613, 0.0426], ["Ge", 0.0353, 0.2418, 0.9962], ["Ge", 0.2383, 0.0188, 0.0015], ["Ge", 0.0281, 0.7011, 0.0004], ["Ge", 0.2463, 0.5334, 0.0008], ["Ge", 0.5752, 0.2208, 0.0049], ["Ge", 0.741, 0.9722, 0.9916], ["Ge", 0.5421, 0.6756, 0.0071], ["Ge", 0.7042, 0.5256, 0.0118], ["O", 0.0858, 0.9844, 0.4851], ["O", 0.5204, 0.6207, 0.8445], ["B", 0.6091, 0.2961, 0.7128], ["O", 0.5986, 0.788, 0.6858], ["B", 0.8524, 0.3624, 0.8035], ["B", 0.4338, 0.6478, 0.8709], ["B", 0.0921, 0.1095, 0.4918], ["N", 0.154, 0.7794, 0.4753], ["B", 0.0608, 0.6335, 0.8707], ["O", 0.8897, 0.7604, 0.5567], ["O", 0.8404, 0.5207, 0.7065], ["B", 0.8879, 0.3547, 0.4722], ["O", 0.877, 0.4405, 0.4432], ["B", 0.6527, 0.6899, 0.612], ["O", 0.286, 0.0755, 0.8894], ["N", 0.5956, 0.2482, 0.6726], ["B", 0.8979, 0.0679, 0.743], ["B", 0.864, 0.1705, 0.6207], ["B", 0.3266, 0.061, 0.9273], ["B", 0.8797, 0.1981, 0.8795], ["O", 0.3227, 0.33, 0.5006], ["B", 0.4159, 0.5793, 0.9416], ["O", 0.6239, 0.143, 0.4408], ["O", 0.6132, 0.7851, 0.8126], ["B", 0.1729, 0.4268, 0.8703], ["B", 0.3672, 0.4458, 0.644], ["B", 0.2691, 0.7855, 0.8503], ["N", 0.0342, 0.1677, 0.5244], ["O", 0.6545, 0.4368, 0.5847], ["O", 0.8709, 0.2407, 0.8], ["N", 0.7194, 0.126, 0.0047], ["B", 0.3906, 0.9373, 0.6963], ["B", 0.2077, 0.0851, 0.6795], ["B", 0.8254, 0.0371, 0.9181], ["N", 0.2028, 0.8808, 0.8705], ["N", 0.2879, 0.9903, 0.6786], ["B", 0.4208, 0.8874, 0.4712], ["B", 0.0407, 0.3053, 0.9094], ["B", 0.1717, 0.7613, 0.7825], ["O", 0.5253, 0.3335, 0.7382], ["B", 0.4535, 0.7497, 0.5848], ["B", 0.7046, 0.736, 0.6794], ["O", 0.4112, 0.1387, 0.9407], ["N", 0.9127, 0.3996, 0.7667], ["N", 0.4792, 0.4574, 0.4732], ["N", 0.5407, 0.7498, 0.6166], ["O", 0.1922, 0.1516, 0.6456], ["O", 0.1319, 0.1242, 0.9862], ["O", 0.4128, 0.5037, 0.6118], ["O", 0.784, 0.7314, 0.7105], ["O", 0.9214, 0.6205, 0.7539], ["B", 0.72, 0.8412, 0.8118], ["B", 0.9729, 0.1251, 0.5597], ["O", 0.5391, 0.2728, 0.6036], ["N", 0.5727, 0.2689, 0.9517], ["O", 0.4291, 0.6528, 0.5627], ["N", 0.7589, 0.2245, 0.8715], ["B", 0.8909, 0.7, 0.5216], ["O", 0.9315, 0.8596, 0.6163], ["O", 0.0541, 0.8095, 0.7127], ["O", 0.7074, 0.0523, 0.9108], ["O", 0.5834, 0.0734, 0.7705], ["B", 0.4745, 0.0496, 0.756], ["B", 0.3395, 0.8575, 0.537], ["O", 0.7329, 0.2968, 0.7142], ["B", 0.9146, 0.2714, 0.762], ["B", 0.7236, 0.2577, 0.6738], ["O", 0.2863, 0.0119, 0.8225], ["O", 0.5048, 0.9715, 0.4713], ["O", 0.0767, 0.7339, 0.5877], ["O", 0.9095, 0.0904, 0.8959], ["B", 0.4974, 0.3664, 0.7765], ["O", 0.9525, 0.9633, 0.7446], ["O", 0.2881, 0.9756, 0.9531], ["O", 0.0691, 0.2819, 0.6826], ["O", 0.2586, 0.4141, 0.842], ["O", 0.1035, 0.7155, 0.8973], ["O", 0.1894, 0.6914, 0.7495], ["O", 0.6855, 0.6409, 0.5765], ["O", 0.3352, 0.3595, 0.4318], ["B", 0.6941, 0.6124, 0.4909], ["O", 0.3154, 0.4897, 0.5475], ["O", 0.1423, 0.3357, 0.6184], ["B", 0.6738, 0.4717, 0.8109], ["B", 0.696, 0.0304, 0.7712], ["B", 0.6464, 0.3661, 0.9396], ["N", 0.6926, 0.4106, 0.9011], ["N", 0.8424, 0.5814, 0.9276], ["B", 0.1573, 0.8911, 0.4978], ["B", 0.1252, 0.7119, 0.7155], ["N", 0.4951, 0.3762, 0.5413], ["O", 0.8588, 0.8505, 0.4415], ["B", 0.1692, 0.7488, 0.6135], ["O", 0.8749, 0.0543, 0.6322], ["B", 0.0569, 0.1935, 0.7105], ["O", 0.7767, 0.0729, 0.7451], ["B", 0.5073, 0.1931, 0.9247], ["B", 0.3134, 0.1159, 0.8037], ["O", 0.1088, 0.356, 0.5506], ["B", 0.0343, 0.8779, 0.7462], ["O", 0.9319, 0.7634, 0.9573], ["B", 0.5431, 0.4506, 0.5106], ["O", 0.9926, 0.6613, 0.5046], ["B", 0.5999, 0.6665, 0.8182], ["O", 0.4039, 0.8213, 0.5047], ["B", 0.3576, 0.3667, 0.5409], ["O", 0.9705, 0.6633, 0.8454], ["B", 0.3771, 0.3819, 0.4698], ["B", 0.2918, 0.8897, 0.652], ["O", 0.3566, 0.8741, 0.4367], ["O", 0.5521, 0.1706, 0.8873], ["O", 0.0496, 0.9069, 0.9229], ["B", 0.7384, 0.3521, 0.8668], ["B", 0.3045, 0.3316, 0.8168], ["O", 0.4861, 0.6687, 0.9571], ["O", 0.7885, 0.6812, 0.5014], ["O", 0.2336, 0.6502, 0.6227], ["B", 0.38, 0.5478, 0.5747], ["B", 0.5623, 0.3596, 0.5765], ["O", 0.8198, 0.7836, 0.8225], ["B", 0.2176, 0.5928, 0.6586], ["O", 0.2378, 0.7332, 0.8153], ["O", 0.3678, 0.7482, 0.8693], ["O", 0.9661, 0.2822, 0.8777], ["O", 0.4138, 0.3428, 0.657], ["B", 0.1892, 0.3251, 0.58], ["O", 0.1413, 0.107, 0.7129], ["B", 0.0418, 0.2988, 0.5246], ["B", 0.8707, 0.694, 0.924], ["B", 0.0783, 0.6789, 0.4775], ["O", 0.7319, 0.6876, 0.6431], ["B", 0.9505, 0.8807, 0.9433], ["O", 0.8077, 0.2655, 0.4715], ["B", 0.5138, 0.2863, 0.6431], ["B", 0.2529, 0.9937, 0.8615], ["O", 0.5823, 0.3994, 0.8029], ["O", 0.9151, 0.205, 0.5847], ["O", 0.8536, 0.773, 0.8924], ["O", 0.8079, 0.2463, 0.6455], ["B", 0.9252, 0.9743, 0.6067], ["N", 0.8572, 0.9641, 0.9524], ["O", 0.3816, 0.1134, 0.7703], ["N", 0.6496, 0.64, 0.4509], ["O", 0.1334, 0.6387, 0.6835], ["N", 0.9564, 0.1816, 0.7361], ["O", 0.1055, 0.5247, 0.8689], ["O", 0.2006, 0.8564, 0.628], ["O", 0.9791, 0.3657, 0.498], ["O", 0.2312, 0.9104, 0.5295], ["O", 0.2665, 0.2173, 0.819], ["B", 0.6672, 0.5329, 0.5605], ["N", 0.6482, 0.5231, 0.5172], ["B", 0.9683, 0.7837, 0.5865], ["O", 0.3561, 0.4972, 0.964], ["O", 0.2803, 0.4951, 0.6676], ["O", 0.9972, 0.2874, 0.9474], ["B", 0.1184, 0.8361, 0.8977], ["B", 0.8994, 0.5018, 0.7432], ["O", 0.3011, 0.2955, 0.572], ["B", 0.1366, 0.259, 0.6489], ["O", 0.4124, 0.5689, 0.901], ["O", 0.3841, 0.3643, 0.7885], ["O", 0.095, 0.8546, 0.7812], ["N", 0.139, 0.6213, 0.9768], ["B", 0.6722, 0.1496, 0.8881], ["B", 0.8804, 0.7386, 0.8532], ["O", 0.1504, 0.3475, 0.9009], ["O", 0.0991, 0.5965, 0.4472], ["O", 0.6715, 0.5879, 0.799], ["B", 0.8467, 0.6363, 0.7208], ["B", 0.7562, 0.498, 0.9274], ["O", 0.7308, 0.9548, 0.8007], ["N", 0.7741, 0.4173, 0.8312], ["O", 0.3859, 0.8477, 0.5747], ["O", 0.4628, 0.9659, 0.7268], ["N", 0.6999, 0.4543, 0.9644], ["O", 0.1452, 0.1724, 0.4616], ["B", 0.5126, 0.7923, 0.6563], ["O", 0.9715, 0.0087, 0.57], ["N", 0.4019, 0.8391, 0.6676]]}, "definitions": "The barrier for holes is the channel's valence edge less the insulator's, and that for electrons is the insulator's conduction edge less the channel's. By our own rule, the glass's valence edge passes over one filled level for every 20 anions, which in oxides usually puts it 0.2 to 0.7 eV under the highest, and with nitrogen can put it further. Its conduction edge passes over up to as many empty levels that are spread over fewer than ten atoms.", "notes_on_the_results": {"why_null": "Most of this design's stacks have no gap, so charge can cross their interfaces and pin the line-up. The mean barriers are left null, as are those of each stack with no gap."}, "run_times": ["r²SCAN and HSE06 on the channel's crystal in our DFT code (8 atoms): 44 s on 16 vCPUs (Intel Xeon).", "melt, quench and vibrations of the glass with PET-MAD, 6 runs (137 atoms): 1,628 to 3,449 s each on 4 vCPUs (AMD EPYC, Intel Xeon).", "r²SCAN relaxation of the glass in our DFT code, 6 runs (137 atoms): 357 to 791 s each on 16 vCPUs (AMD EPYC, Intel Xeon).", "levels of the glass in our DFT code, once with HSE06 and twice with dielectric-dependent PBE0, 6 runs (137 atoms): 206 to 301 s each on 16 vCPUs (AMD EPYC).", "melt and quench of the insulator on the channel with PET-MAD, 10 runs (268 atoms): 1,277 to 1,952 s each on 16 vCPUs (AMD EPYC).", "r²SCAN relaxation of the stack in our DFT code, 10 runs (268 atoms): 380 to 915 s each on 16 vCPUs (AMD EPYC, Intel Xeon)."]}